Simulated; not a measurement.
{"formula": "CaCu2Sn2", "space_group": "C2/m", "property": "Raman spectrum", "method": {"name": "harmonic modes at Γ, from force constants by perturbation theory in r²SCAN", "program": "The DFT code, with our own scripts for the modes and their symmetries", "known_error": "In our tests on 8 metals, half of 23 measured Raman lines were met within 2.1%, but three were 13 to 15% off."}, "notes": ["The lines' areas aren't calculated.", "The k-points can move a metal's low modes far: in our tests a denser mesh raised one by half in one metal, and made a large imaginary one real in another.", "The values leave out spin–orbit coupling."], "caution": "Some of these results are doubtful; see the notes after them.", "values": {"lines_allowed_by_symmetry": 6, "strongest_line_cm-1": null, "strongest_line_percent_of_area": null, "strongest_line_efficiency_1e-9_per_cm_per_sr": null, "total_efficiency_1e-9_per_cm_per_sr": null, "lines": [{"frequency_cm-1": 98, "symmetry": "Bg", "kinetic_energy_and_motion": "Sn 88%"}, {"frequency_cm-1": 104, "symmetry": "Ag", "kinetic_energy_and_motion": "Sn 67%, Cu 33%"}, {"frequency_cm-1": 114, "symmetry": "Ag", "kinetic_energy_and_motion": "Cu 80%, Sn 20%"}, {"frequency_cm-1": 148, "symmetry": "Ag", "kinetic_energy_and_motion": "Sn 91%"}, {"frequency_cm-1": 210, "symmetry": "Bg", "kinetic_energy_and_motion": "Cu 88%"}, {"frequency_cm-1": 217, "symmetry": "Ag", "kinetic_energy_and_motion": "Cu 79%, Sn 21%"}], "optical_modes_by_where_symmetry_allows_them": {"Raman": "4Ag + 2Bg", "infrared": "2Au + 4Bu"}}, "structure": {"cell": {"a": 10.97, "b": 4.2, "c": 4.806, "beta": 107.44}, "sites": [["Ca", "2a", 0, 0, 0], ["Cu", "4i", 0.2613, 0, 0.8656], ["Sn", "4i", 0.3571, 0, 0.4301]], "relaxed_in": "r²SCAN", "starting_structure": "a calculated one from the Materials Project"}, "ground_state": {"method": "r²SCAN", "program": "dft", "energy_above_hull_meV_per_atom": 0, "magnetic_order": "none"}, "notes_on_the_results": {"notes": ["In r²SCAN the crystal has no gap, so any laser would be in resonance.", "A separate calculation of its harmonic spectrum, by frozen waves, found no imaginary mode at its own wavevectors.", "The remaining notes are on the crystal's structure and ground state.", "Learned potentials relaxed some other structures of this formula and put them higher, and DFT didn't calculate them, so one may still be lower."]}, "run_times": {"this_property": ["r²SCAN DFPT Γ-point phonons with their ground state (5 atoms, 864 k-points): 7.7 min on 16 vCPUs (AMD EPYC)."]}}